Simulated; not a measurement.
{"property": "adsorption energy beyond DFT", "adsorbate": "N", "adsorbate_name": "nitrogen atom", "adsorbate_formula": "N", "surface": "bare TiN(100)", "series": ["Adsorption of single atoms on bare TiN(100), changing the element", "Adsorption of NHx on bare TiN(100), changing the number of H", "Adsorption of N on the bare (100) faces of cubic nitrides and carbides, changing the compound", "Adsorption of N on the metals, nitrides and oxides that meet in selective deposition, changing the surface"], "definition": "The energy of the slab with one adsorbate, less those of the relaxed clean slab and the free adsorbate, so that a negative one means binding. It has no zero-point, thermal or spin–orbit term.", "slab": "The slab was cut from the bulk crystal, with 4 atomic layers. The lowest 2 are held at the bulk's places. Its cell has 52 Ti and 52 N, and one adsorbate on one side, which is 0.86 per nm².", "structures": "A value beyond DFT is from single points on r²SCAN+rVV10's lattice and structures, and not at its own minimum. The structure with the adsorbate is the lowest found in which it stays whole, from poses that learned potentials proposed. It is bonded to 1 N and 5 Ti of the surface. Within the slab 3 Ti–N bonds opened.", "methods": {"RPA": "Exact exchange and the RPA's correlation on PBEsol's orbitals, with PAW, cutoffs of 570 eV for the orbitals and 200 eV for the response, and the DFT code's own corrections for that cutoff and for the mesh. It takes the whole slab, without spin, in a cell 20 Å high, with a shifted 2×2 mesh, and the free adsorbate in a box, spin-polarised, with 3 unpaired electrons. The slab has Fermi–Dirac smearing of 0.1 eV.", "the functionals": "Plane-wave PAW DFT, with a dipole correction and Gaussian smearing of 0.2 eV, extrapolated to none. r²SCAN+rVV10 relaxed the slabs at a cutoff of 570 eV with a shifted 2×2 mesh, and their energies are single points with a Γ-centred 3×3 mesh. rev-vdW-DF2, vdW-DF2 and RPBE each relaxed the lowest structure and its references again, with no search of its own (so a looser form may be lower in it) and with the slab scaled to its own lattice, at 510 eV (570 for vdW-DF2). The free adsorbate is in a box, at Γ with 0.01 eV of smearing. The DFT code's cutoffs are the middle of a smooth edge, and its single points have its search for lower electronic states. The slab's runs have no spin, and that with the adsorbate was tested for a magnetic state."}, "known_errors": {"beyond DFT": "This sort of face and adsorbate is unchecked against measurements. In tests of convergence alone, a finer mesh or a higher response cutoff moved the RPA by 0.01 eV (1%) on average.", "the functionals": "Against 5 measured energies of small molecules on RuO₂, IrO₂ and TiN, r²SCAN+rVV10 failed our check. It missed them by 0.47 eV on average (41% of their mean), mostly binding too strongly. The other methods' errors in the energies were 31% in rev-vdW-DF2, 17% in vdW-DF2 and 36% in RPBE. Against the RPA on its own structures, on Cu, Ru, Mo and TiN, r²SCAN+rVV10 bound molecules more strongly by 0.42 eV on average (44%, in 38 cases), and atoms and radicals by 0.45 eV (12%, in 17). rev-vdW-DF2 did so by 21% and 13%. In 70 random cases, two searches that were at least as thorough as this one differed by over 0.05 eV in five (by up to 1.2 eV, or about 50%), and in a sixth only one of them found a minimum with the molecule whole. So a lower structure is missed in a few per cent or more. In 25 cases, 1.3 to 2 times the area moved the energy by 0.02 eV on average (1%), and 0.19 at most. On ten metallic faces two more held layers moved CO's and O's energies by 0.06 eV on average (2%), and by 0.13 at most. "}, "doubts": ["Some of these results are doubtful; see the notes after them."], "adsorption_energy_eV": {"RPA": -3.47, "r²SCAN+rVV10": -3.84, "rev-vdW-DF2": -4.15, "vdW-DF2": -3.88, "RPBE": -3.77}, "agreement": "All the methods agree on the sign.", "structure": {"about": "In Å, from the slab's nearest atom, with z along the outward normal.", "cell_ang": [[10.77, 0.0, 0.0], [0.0, 10.77, 0.0], [0.0, 0.0, 23.0]], "adsorbate": ["N 0.72 -0.48 -1.11"], "nearest_atoms_of_the_slab": ["N 0.00 0.00 0.00", "Ti 2.81 -0.02 -1.27", "Ti 1.09 -2.59 -1.27", "Ti 0.62 -0.42 -3.26", "Ti -1.44 -0.81 -1.16", "Ti 0.19 1.65 -1.15", "N 3.14 -2.10 -1.11", "N 2.71 -0.02 -3.26", "N 1.06 -2.50 -3.26", "N 2.30 2.05 -1.12", "N -1.01 -2.91 -1.11", "N -1.43 -0.84 -3.23", "N 0.22 1.65 -3.23", "N -1.93 1.29 -1.20", "Ti 3.12 -2.09 -3.27", "Ti 2.28 2.05 -3.26", "Ti -1.02 -2.90 -3.27", "Ti -1.84 1.23 -3.28"]}, "notes_on_the_results": {"doubts": ["In the runs for the RPA, the DFT code warned of density in vacuum."]}, "run_times": ["the RPA on PBEsol's orbitals, in the DFT code, 2 runs (104 to 105 atoms): 168 to 170 s each on one H200.", "the RPA on PBEsol's orbitals, for the free adsorbate, in the DFT code (1 atoms): 12 s on one H200."]}